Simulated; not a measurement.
{"material": "LaRu₂ on SiGe(110)", "family": "metallic compounds on silicon and germanium", "design": {"semiconductor": "SiGe", "face": "(110)", "contact": "LaRu2"}, "name": "LaRu₂ on SiGe(110)", "semiconductor": "SiGe", "semiconductor_face": "(110)", "contact": "LaRu2", "contact_structure": "relaxed from COD 1523459", "contact_space_group": "Fd-3m", "spin": "none, so any magnetic order is left out", "terminating_element": null, "segregated_element": null, "method": "Periodic cells of alternating semiconductor and contact, each with two interfaces and its own orientation of the contact, which takes the strain. The learned potential PET-MAD chose each cell's endings and arrangement. Our DFT code then relaxed all but the semiconductor's middle in r²SCAN (PAW, 480 eV). A barrier joins r²SCAN's Fermi level to the bulk's HSE06 band edges through the electrostatic potential in that middle, with spin–orbit coupling in the valence edge. It and the interface energy are means of the cell's two interfaces. The interface energy is against the bulk semiconductor and the strained contact, whose strain energy is the learned potential's, at the chemical potentials given, which are in the middle of any range that is left free, and against the pure element for any added atoms. That with no reservoir has each cell at the potentials that favour it least, of those that the two crystals allow. A relaxation has settled once its forces are under 0.12 eV/Å and the next step promises under 0.03 eV, or once they are under 0.35 eV/Å and two steps have gained under 0.03 eV.", "check_against_measurements": {"summary": "This method failed its comparison with measurements on such contacts. Against published barriers of 12 compound contacts on Si and Ge, half of them sputtered nitrides and most with one reading, it was 0.30 eV off (root mean square). The difference between two contacts was 0.36 eV off, which is worse than the 0.26 eV of predicting none, and had the right sign in only 7 of 18 pairs that differ by 0.2 eV or more. Three of the nitrides, including the worst miss, had an amorphous layer at the interface, which the calculation lacks, but it fails without them too. SiGe and interface energies are unchecked. So these values are this method's, and aren't known to be a real contact's.", "properties": {}}, "notes": ["every interface is clean and at 0 K; the search lets the outer 3 to 4 Å of each crystal mix, which for a reactive metal can take up most or all of the contact, as that may be only 11 Å thick", "the search is short and can miss the lowest arrangement, and the barriers have no image lowering or band bending", "the k-mesh is shifted to leave out the zone's centre, so states at a band's very edge aren't sampled; a negative barrier means that the Fermi level lies in the band, and its size is rough", "VASP supplied the band edges' small steps from the k-mesh to the true extrema, and the spin–orbit shift", "SiGe is an ordered crystal, which stands for the alloy with equal parts"], "caution": "Some of these results are doubtful; see the notes after them.", "electron_barrier_eV": 0.6, "hole_barrier_eV": 0.44, "hse06_band_gap_eV": 1.03, "interface_energy_J_per_m2": -1.4, "interface_energy_with_no_reservoir_J_per_m2": -1.3, "values_are": "means over the cells", "cells_without_a_result": 0, "barrier_standard_error_eV": 0.12, "barrier_standard_error_is": "from the difference between a cell's two interfaces", "chemical_potentials_against_the_elements_eV": {"Si": 0.01, "Ge": 0.01, "La": -0.16, "Ru": -0.07}, "cells": [{"contact_face": "(110)", "contact_strains_percent": [2.2, 2.2], "area_angstrom2": 43.5, "formula": "Ge25La13Ru20Si25", "electron_barrier_eV": 0.68, "hole_barrier_eV": 0.36, "interface_energy_J_per_m2": -1.45, "rough_electron_barriers_at_the_semiconductors_upper_and_lower_faces_from_the_field_in_its_middle_eV": [0.86, 0.49], "k_mesh": [6, 4, 1], "largest_force_eV_per_angstrom": 0.084, "relaxation_settled": true, "thickest_mixed_layer_angstrom": 4.3, "contact_atoms": 33, "contact_atoms_over_3.6_angstrom_from_the_semiconductors": 12, "structure_from_the_learned_potential": {"lattice_angstrom": [[0.0, 5.545, 0.0], [-7.841, 0.0, 0.0], [-2.385, -0.403, 39.114]], "species": ["La", "La", "Ru", "Ru", "Ru", "Ru", "Si", "Ru", "La", "La", "Si", "Ge", "Ru", "Ru", "Ge", "Si", "La", "Si", "Ge", "Si", "Ge", "Ge", "Si", "Si", "Ge", "Ge", "Si", "Si", "Ge", "Ge", "Si", "Si", "Ge", "Ge", "Si", "Si", "Ge", "Ge", "Si", "Si", "Ge", "Ge", "Si", "Si", "Ge", "Ge", "Si", "Si", "Ge", "Ge", "Si", "Ge", "Ge", "Si", "Ge", "Ge", "Si", "La", "Ge", "Ru", "La", "Si", "Ru", "Si", "Ge", "Ru", "La", "Si", "La", "Ru", "Ru", "La", "La", "Ru", "Ru", "Ru", "Ru", "La", "La", "Ru", "Ru", "Ru", "Ru"], "cartesian_positions_angstrom": [[-4.263, 3.708, -16.06], [-6.331, 0.859, -15.977], [-1.389, 2.143, -15.756], [-1.372, 5.148, -15.702], [-7.383, 3.685, -14.649], [-3.447, 0.938, -14.524], [-5.34, 2.324, -13.503], [-5.3, 4.764, -13.387], [-2.529, 3.718, -13.159], [-0.397, 1.006, -12.777], [-3.852, 0.887, -12.119], [-7.212, 3.737, -11.994], [-5.146, 2.652, -11.096], [-5.778, 5.423, -10.858], [-2.548, 2.586, -10.407], [-0.162, 0.145, -9.836], [-3.154, 5.426, -9.268], [-5.948, 3.904, -9.082], [-6.206, 1.496, -9.044], [-2.198, 2.705, -7.908], [-0.263, 4.222, -7.889], [-4.437, 3.543, -7.184], [-3.966, -0.026, -5.867], [0.055, 0.023, -5.916], [-5.785, 1.512, -6.02], [-1.946, 1.332, -5.903], [-1.96, 2.772, -3.921], [-5.881, 2.772, -3.921], [-3.921, 4.158, -3.921], [0.0, 4.158, -3.921], [0.0, 0.0, -1.96], [-3.921, 0.0, -1.96], [-1.96, 1.386, -1.96], [-5.881, 1.386, -1.96], [-5.881, 2.772, 0.0], [-1.96, 2.772, 0.0], [0.0, 4.158, 0.0], [-3.921, 4.158, 0.0], [-3.921, 0.0, 1.96], [0.0, 0.0, 1.96], [-5.881, 1.386, 1.96], [-1.96, 1.386, 1.96], [-1.96, 2.772, 3.921], [-5.881, 2.772, 3.921], [-3.921, 4.158, 3.921], [0.0, 4.158, 3.921], [0.001, 0.002, 5.87], [-3.93, -0.026, 5.921], [-1.959, 1.41, 5.908], [-5.879, 1.368, 5.862], [-1.919, 2.89, 7.837], [-3.997, 4.118, 7.905], [-7.72, 4.228, 7.862], [-5.99, 2.558, 7.935], [-1.802, 1.372, 9.665], [-7.197, 0.465, 9.63], [-4.015, 0.082, 9.83], [-5.223, 2.871, 10.871], [-1.566, 3.136, 11.494], [-5.696, 0.101, 11.562], [-2.429, 0.311, 12.433], [-7.368, 4.299, 12.591], [-7.628, 1.996, 13.186], [-5.978, 0.46, 13.992], [-1.96, 3.108, 14.135], [-0.117, 4.722, 14.818], [-5.069, 3.217, 15.01], [-0.022, 1.586, 15.477], [-2.971, 0.323, 15.703], [-5.835, 0.488, 16.492], [-1.791, 2.976, 16.703], [-0.779, 0.314, 18.112], [-6.759, 3.208, 17.927], [-3.919, 1.858, 17.941], [-3.899, 4.491, 17.936], [-5.677, 0.412, 19.262], [-1.827, 3.154, 19.232], [-4.666, 3.215, 20.567], [-2.855, 0.43, 20.578], [0.123, 4.553, 20.589], [0.129, 1.837, 20.605], [-1.866, 3.196, 21.922], [-5.742, 0.511, 21.843]]}, "structure_relaxed_in_r2scan": {"lattice_angstrom": [[0.0, 5.545, 0.0], [-7.841, 0.0, 0.0], [-2.479, -0.222, 39.128]], "species": ["La", "La", "Ru", "Ru", "Ru", "Ru", "Si", "Ru", "La", "La", "Si", "Ge", "Ru", "Ru", "Ge", "Si", "La", "Si", "Ge", "Si", "Ge", "Ge", "Si", "Si", "Ge", "Ge", "Si", "Si", "Ge", "Ge", "Si", "Si", "Ge", "Ge", "Si", "Si", "Ge", "Ge", "Si", "Si", "Ge", "Ge", "Si", "Si", "Ge", "Ge", "Si", "Si", "Ge", "Ge", "Si", "Ge", "Ge", "Si", "Ge", "Ge", "Si", "La", "Ge", "Ru", "La", "Si", "Ru", "Si", "Ge", "Ru", "La", "Si", "La", "Ru", "Ru", "La", "La", "Ru", "Ru", "Ru", "Ru", "La", "La", "Ru", "Ru", "Ru", "Ru"], "cartesian_positions_angstrom": [[-4.653, 3.247, -16.202], [-6.719, 0.494, -16.067], [-1.821, 1.95, -15.891], [-1.763, 4.72, -15.661], [-7.628, 3.22, -14.655], [-3.787, 0.499, -14.61], [-5.649, 2.003, -13.587], [-5.504, 4.507, -13.506], [-2.815, 3.306, -13.167], [-0.69, 0.587, -13.125], [-4.074, 0.605, -12.206], [-7.452, 3.402, -12.084], [-5.365, 2.447, -11.259], [-6.034, 5.201, -11.036], [-1.957, 2.241, -10.355], [-0.215, 0.371, -9.836], [-3.341, 5.222, -9.386], [-6.138, 3.705, -9.219], [-5.97, 1.22, -9.032], [-2.212, 2.665, -7.882], [-0.352, 4.3, -7.981], [-4.563, 3.442, -7.268], [-3.966, -0.094, -5.925], [0.069, 0.013, -5.949], [-5.743, 1.497, -5.959], [-1.947, 1.295, -5.89], [-1.96, 2.772, -3.921], [-5.881, 2.772, -3.921], [-3.921, 4.158, -3.921], [0.0, 4.158, -3.921], [0.0, 0.0, -1.96], [-3.921, 0.0, -1.96], [-1.96, 1.386, -1.96], [-5.881, 1.386, -1.96], [-5.881, 2.772, 0.0], [-1.96, 2.772, 0.0], [0.0, 4.158, 0.0], [-3.921, 4.158, 0.0], [-3.921, 0.0, 1.96], [0.0, 0.0, 1.96], [-5.881, 1.386, 1.96], [-1.96, 1.386, 1.96], [-1.96, 2.772, 3.921], [-5.881, 2.772, 3.921], [-3.921, 4.158, 3.921], [0.0, 4.158, 3.921], [0.016, -0.018, 5.903], [-3.934, -0.007, 5.88], [-1.962, 1.421, 5.922], [-5.88, 1.369, 5.855], [-1.977, 2.944, 7.83], [-4.064, 4.207, 7.894], [-7.702, 4.136, 7.891], [-5.859, 2.458, 7.984], [-1.987, 1.388, 9.608], [-7.381, 0.496, 9.547], [-4.447, 0.486, 9.52], [-5.602, 2.97, 11.134], [-1.806, 3.222, 11.409], [-5.889, 0.096, 11.515], [-2.785, 0.386, 12.273], [-7.726, 4.488, 12.588], [-8.004, 2.106, 13.1], [-6.362, 0.616, 13.968], [-2.375, 3.2, 14.062], [-0.579, 4.882, 14.744], [-5.496, 3.369, 15.112], [-0.482, 1.736, 15.411], [-3.457, 0.475, 15.575], [-6.311, 0.614, 16.473], [-2.231, 3.068, 16.642], [-1.274, 0.319, 17.986], [-7.221, 3.288, 17.921], [-4.318, 1.97, 17.96], [-4.418, 4.616, 17.837], [-6.096, 0.51, 19.224], [-2.241, 3.082, 19.2], [-5.048, 3.216, 20.556], [-3.268, 0.392, 20.572], [-0.31, 4.55, 20.619], [-0.258, 1.815, 20.312], [-2.267, 3.117, 21.888], [-6.135, 0.338, 21.794]]}}, {"contact_face": "(100)", "contact_strains_percent": [2.2, -3.7], "area_angstrom2": 87.0, "formula": "Ge52La27Ru42Si53", "electron_barrier_eV": 0.52, "hole_barrier_eV": 0.52, "interface_energy_J_per_m2": -1.34, "rough_electron_barriers_at_the_semiconductors_upper_and_lower_faces_from_the_field_in_its_middle_eV": [0.37, 0.67], "k_mesh": [4, 2, 1], "largest_force_eV_per_angstrom": 0.087, "relaxation_settled": true, "thickest_mixed_layer_angstrom": 4.3, "contact_atoms": 69, "contact_atoms_over_3.6_angstrom_from_the_semiconductors": 30, "structure_from_the_learned_potential": {"lattice_angstrom": [[-7.841, 0.0, 0.0], [-3.921, -11.089, 0.0], [1.996, 2.963, 40.927]], "species": ["Ru", "Ru", "Ru", "Ru", "Ru", "Ru", "La", "La", "La", "Si", "Si", "Ru", "Ru", "Si", "Ge", "Ru", "Ru", "Ru", "Ru", "La", "Si", "Ge", "La", "Ge", "Ge", "La", "La", "Si", "Ge", "Ge", "Ge", "Si", "Si", "Si", "Si", "Ge", "Si", "Ge", "Ge", "Si", "Si", "Si", "Ge", "Ge", "Si", "Si", "Si", "Si", "Ge", "Ge", "Ge", "Ge", "Si", "Si", "Si", "Si", "Ge", "Ge", "Ge", "Ge", "Si", "Si", "Si", "Si", "Ge", "Ge", "Ge", "Ge", "Si", "Si", "Si", "Si", "Ge", "Ge", "Ge", "Ge", "Si", "Si", "Si", "Si", "Ge", "Ge", "Ge", "Ge", "Si", "Si", "Si", "Si", "Ge", "Ge", "Ge", "Ge", "Si", "Si", "Si", "Si", "Ge", "Ge", "Ge", "Ge", "Si", "Si", "Si", "Ge", "Ge", "Ge", "Ge", "Si", "Ge", "Ge", "Si", "Ge", "Si", "Ge", "Si", "Si", "La", "La", "La", "Ru", "Ge", "Ge", "Ge", "Ge", "Si", "La", "Si", "La", "Ru", "Ru", "Ru", "Ru", "Ru", "Si", "Si", "La", "La", "La", "Ru", "Ru", "Ru", "Ru", "Ru", "Ru", "La", "La", "La", "Ru", "Ru", "Ru", "Ru", "Ru", "Ru", "La", "La", "La", "Ru", "Ru", "Ru", "Ru", "Ru", "Ru", "La", "La", "La", "Ru", "Ru", "Ru", "Ru", "Ru", "Ru", "La", "La", "La"], "cartesian_positions_angstrom": [[-3.957, -2.745, -16.871], [-5.732, -4.473, -16.916], [-9.735, -8.435, -17.062], [-7.617, -6.308, -16.598], [-3.831, -9.928, -16.374], [-2.076, -0.842, -16.389], [-8.692, -3.453, -15.676], [-4.314, -7.237, -15.468], [-4.797, 0.102, -15.454], [-8.475, -7.949, -15.155], [-5.654, -10.019, -14.795], [-5.8, -2.751, -14.713], [-7.686, -0.642, -14.531], [-3.442, -2.431, -14.616], [-6.37, -5.15, -14.56], [-3.812, -4.749, -14.276], [-8.646, -6.215, -13.701], [-2.269, -0.784, -13.511], [-7.363, -8.961, -13.368], [-10.874, -9.453, -12.725], [-6.172, -1.368, -12.876], [-2.984, -6.24, -12.494], [-8.098, -3.837, -12.322], [-4.139, 0.052, -12.192], [-0.549, -0.974, -11.83], [-5.832, -6.886, -11.92], [-3.944, -2.974, -11.693], [-8.663, -7.534, -11.653], [-5.848, -9.396, -9.924], [-9.713, -9.399, -9.808], [-6.011, -4.383, -9.926], [-3.921, -10.82, -9.829], [-7.788, -10.838, -9.802], [-3.835, -5.653, -9.834], [-7.99, -5.908, -9.754], [-1.892, -4.224, -9.762], [-5.896, -2.852, -8.011], [-7.8, -1.348, -7.967], [-3.924, -1.404, -7.992], [-5.871, -8.325, -7.798], [-1.922, -2.759, -7.889], [-9.836, -8.294, -7.722], [-3.938, -6.92, -7.782], [-7.844, -6.996, -7.667], [-7.837, -5.49, -5.844], [-3.916, -5.495, -5.871], [-3.925, -0.058, -5.94], [0.004, -0.053, -5.915], [-9.808, -9.758, -5.848], [-5.873, -9.748, -5.876], [-5.874, -4.108, -5.92], [-1.954, -4.107, -5.89], [-5.881, -2.772, -3.921], [-1.96, -2.772, -3.921], [-5.881, -8.317, -3.921], [-9.802, -8.317, -3.921], [-7.841, -6.931, -3.921], [-3.921, -6.931, -3.921], [-3.921, -1.386, -3.921], [-7.841, -1.386, -3.921], [-3.921, 0.0, -1.96], [0.0, 0.0, -1.96], [-3.921, -5.545, -1.96], [-7.841, -5.545, -1.96], [-5.881, -4.158, -1.96], [-1.96, -4.158, -1.96], [-5.881, -9.703, -1.96], [-9.802, -9.703, -1.96], [-5.881, -8.317, 0.0], [-9.802, -8.317, 0.0], [-1.96, -2.772, 0.0], [-5.881, -2.772, 0.0], [-3.921, -1.386, 0.0], [-7.841, -1.386, 0.0], [-3.921, -6.931, 0.0], [-7.841, -6.931, 0.0], [-3.921, -5.545, 1.96], [-7.841, -5.545, 1.96], [0.0, 0.0, 1.96], [-3.921, 0.0, 1.96], [-5.881, -9.703, 1.96], [-9.802, -9.703, 1.96], [-1.96, -4.158, 1.96], [-5.881, -4.158, 1.96], [-1.96, -2.772, 3.921], [-5.881, -2.772, 3.921], [-9.802, -8.317, 3.921], [-5.881, -8.317, 3.921], [-3.921, -6.931, 3.921], [-7.841, -6.931, 3.921], [-7.841, -1.386, 3.921], [-3.921, -1.386, 3.921], [0.004, 0.009, 5.929], [-3.931, 0.009, 5.914], [-7.822, -5.553, 5.879], [-3.945, -5.629, 5.957], [-1.98, -4.226, 5.775], [-5.857, -4.186, 5.874], [-9.802, -9.658, 5.9], [-5.888, -9.698, 5.922], [-1.947, -2.771, 7.646], [-5.871, -2.812, 7.833], [-9.814, -8.191, 7.853], [-3.931, -1.431, 7.861], [-7.802, -1.442, 7.874], [-7.839, -6.748, 7.963], [-4.042, -6.955, 8.035], [-5.915, -8.494, 8.031], [-1.861, -4.871, 8.797], [-9.785, -10.101, 9.224], [-3.89, -5.37, 10.011], [-5.726, -3.8, 9.999], [-7.796, -5.128, 10.239], [-5.743, -10.105, 9.981], [-3.938, -0.277, 10.021], [-7.671, -0.316, 10.066], [-7.842, -8.152, 10.557], [-1.837, -2.668, 10.782], [-3.768, -8.219, 11.481], [-9.699, -10.871, 11.591], [-4.612, -2.096, 11.813], [-9.226, -6.013, 12.134], [-3.843, -4.995, 12.49], [-7.584, -1.106, 12.649], [-6.156, -7.257, 12.871], [-6.797, -4.18, 13.098], [-9.232, -9.288, 13.174], [-6.484, -10.728, 13.232], [-8.184, -7.335, 14.015], [-5.372, -1.421, 14.014], [-11.143, -10.258, 14.176], [-2.146, -5.207, 14.298], [-5.311, -8.628, 14.541], [-2.768, -7.861, 14.615], [-3.869, -3.2, 14.604], [-0.894, -2.338, 15.175], [-4.924, -5.993, 15.45], [-8.372, -9.782, 15.913], [-5.788, -3.349, 16.149], [-7.861, -5.071, 16.285], [-5.419, -10.666, 16.465], [-3.572, -1.388, 16.197], [-9.616, -6.844, 16.527], [-3.632, -8.9, 16.631], [-6.605, -7.756, 17.502], [-2.808, -4.106, 17.333], [-6.56, -0.69, 17.155], [-9.573, -8.816, 18.487], [-5.71, -5.098, 18.367], [-1.591, -1.437, 18.255], [-7.481, -10.782, 18.414], [-3.603, -6.904, 18.379], [-7.664, -3.352, 18.168], [-8.613, -5.934, 19.414], [-4.699, -2.376, 19.21], [-4.617, -9.76, 19.419], [-9.595, -10.79, 20.286], [-5.666, -6.958, 20.366], [-1.713, -3.266, 20.324], [-7.692, -8.874, 20.243], [-3.75, -5.181, 20.286], [-7.654, -1.47, 20.268], [-10.604, -7.926, 21.392], [-6.541, -4.094, 21.278], [-2.749, -0.568, 21.172], [-5.675, -8.955, 22.418], [-1.802, -5.1, 22.249], [-5.604, -1.365, 22.294], [-3.731, -10.803, 22.308], [-7.42, -7.148, 22.174], [-3.609, -3.364, 22.305], [-4.627, -6.053, 23.355], [-8.496, -2.381, 23.308], [-8.751, -9.687, 23.338]]}, "structure_relaxed_in_r2scan": {"lattice_angstrom": [[-7.841, 0.0, 0.0], [-3.921, -11.089, 0.0], [2.054, 3.238, 41.284]], "species": ["Ru", "Ru", "Ru", "Ru", "Ru", "Ru", "La", "La", "La", "Si", "Si", "Ru", "Ru", "Si", "Ge", "Ru", "Ru", "Ru", "Ru", "La", "Si", "Ge", "La", "Ge", "Ge", "La", "La", "Si", "Ge", "Ge", "Ge", "Si", "Si", "Si", "Si", "Ge", "Si", "Ge", "Ge", "Si", "Si", "Si", "Ge", "Ge", "Si", "Si", "Si", "Si", "Ge", "Ge", "Ge", "Ge", "Si", "Si", "Si", "Si", "Ge", "Ge", "Ge", "Ge", "Si", "Si", "Si", "Si", "Ge", "Ge", "Ge", "Ge", "Si", "Si", "Si", "Si", "Ge", "Ge", "Ge", "Ge", "Si", "Si", "Si", "Si", "Ge", "Ge", "Ge", "Ge", "Si", "Si", "Si", "Si", "Ge", "Ge", "Ge", "Ge", "Si", "Si", "Si", "Si", "Ge", "Ge", "Ge", "Ge", "Si", "Si", "Si", "Ge", "Ge", "Ge", "Ge", "Si", "Ge", "Ge", "Si", "Ge", "Si", "Ge", "Si", "Si", "La", "La", "La", "Ru", "Ge", "Ge", "Ge", "Ge", "Si", "La", "Si", "La", "Ru", "Ru", "Ru", "Ru", "Ru", "Si", "Si", "La", "La", "La", "Ru", "Ru", "Ru", "Ru", "Ru", "Ru", "La", "La", "La", "Ru", "Ru", "Ru", "Ru", "Ru", "Ru", "La", "La", "La", "Ru", "Ru", "Ru", "Ru", "Ru", "Ru", "La", "La", "La", "Ru", "Ru", "Ru", "Ru", "Ru", "Ru", "La", "La", "La"], "cartesian_positions_angstrom": [[-3.981, -2.922, -16.862], [-5.635, -4.775, -16.789], [-9.776, -8.594, -16.94], [-7.672, -6.433, -16.568], [-3.804, -10.191, -16.376], [-2.112, -0.996, -16.39], [-8.74, -3.735, -15.773], [-4.298, -7.345, -15.478], [-4.762, -0.035, -15.502], [-8.447, -8.091, -15.08], [-5.66, -10.191, -14.824], [-5.821, -2.896, -14.738], [-7.643, -0.805, -14.565], [-3.378, -2.521, -14.653], [-6.414, -5.312, -14.475], [-3.799, -4.84, -14.376], [-8.685, -6.376, -13.612], [-2.168, -0.947, -13.488], [-7.262, -9.088, -13.329], [-10.74, -9.504, -12.893], [-6.091, -1.464, -12.902], [-3.035, -6.354, -12.563], [-8.112, -3.876, -12.323], [-4.041, -0.115, -12.189], [-0.416, -1.028, -11.79], [-5.803, -6.984, -11.854], [-3.944, -3.225, -11.822], [-8.604, -7.645, -11.562], [-5.866, -9.426, -9.904], [-9.687, -9.364, -9.82], [-6.031, -4.409, -9.921], [-3.9, -10.781, -9.841], [-7.801, -10.857, -9.809], [-3.832, -5.652, -9.838], [-8.002, -5.956, -9.743], [-1.888, -4.22, -9.759], [-5.918, -2.866, -7.99], [-7.789, -1.331, -7.979], [-3.939, -1.422, -8.001], [-5.872, -8.339, -7.784], [-1.911, -2.753, -7.884], [-9.834, -8.288, -7.716], [-3.942, -6.924, -7.789], [-7.842, -7.003, -7.643], [-7.84, -5.487, -5.833], [-3.918, -5.494, -5.877], [-3.929, -0.063, -5.942], [0.007, -0.051, -5.911], [-9.81, -9.761, -5.85], [-5.875, -9.754, -5.868], [-5.879, -4.114, -5.909], [-1.955, -4.101, -5.888], [-5.881, -2.772, -3.921], [-1.96, -2.772, -3.921], [-5.881, -8.317, -3.921], [-9.802, -8.317, -3.921], [-7.841, -6.931, -3.921], [-3.921, -6.931, -3.921], [-3.921, -1.386, -3.921], [-7.841, -1.386, -3.921], [-3.921, 0.0, -1.96], [0.0, 0.0, -1.96], [-3.921, -5.545, -1.96], [-7.841, -5.545, -1.96], [-5.881, -4.158, -1.96], [-1.96, -4.158, -1.96], [-5.881, -9.703, -1.96], [-9.802, -9.703, -1.96], [-5.881, -8.317, 0.0], [-9.802, -8.317, 0.0], [-1.96, -2.772, 0.0], [-5.881, -2.772, 0.0], [-3.921, -1.386, 0.0], [-7.841, -1.386, 0.0], [-3.921, -6.931, 0.0], [-7.841, -6.931, 0.0], [-3.921, -5.545, 1.96], [-7.841, -5.545, 1.96], [0.0, 0.0, 1.96], [-3.921, 0.0, 1.96], [-5.881, -9.703, 1.96], [-9.802, -9.703, 1.96], [-1.96, -4.158, 1.96], [-5.881, -4.158, 1.96], [-1.96, -2.772, 3.921], [-5.881, -2.772, 3.921], [-9.802, -8.317, 3.921], [-5.881, -8.317, 3.921], [-3.921, -6.931, 3.921], [-7.841, -6.931, 3.921], [-7.841, -1.386, 3.921], [-3.921, -1.386, 3.921], [-0.024, -0.018, 5.932], [-3.885, -0.049, 5.954], [-7.804, -5.499, 5.802], [-3.95, -5.572, 5.887], [-1.969, -4.198, 5.806], [-5.841, -4.115, 5.926], [-9.803, -9.764, 5.848], [-5.91, -9.668, 5.942], [-1.788, -2.91, 7.797], [-5.761, -2.812, 7.979], [-9.946, -8.236, 7.665], [-3.803, -1.419, 7.995], [-7.71, -1.417, 7.916], [-8.03, -6.838, 7.739], [-4.042, -6.837, 7.927], [-5.941, -8.316, 7.98], [-1.386, -5.015, 9.16], [-9.76, -9.663, 9.522], [-3.604, -5.637, 10.03], [-5.328, -3.838, 10.158], [-7.567, -4.772, 10.857], [-5.666, -9.782, 10.044], [-3.937, -0.055, 10.067], [-7.614, -0.045, 9.956], [-7.737, -7.836, 10.758], [-1.526, -2.366, 10.795], [-3.542, -7.912, 12.102], [-9.745, -10.916, 11.676], [-4.391, -1.95, 11.851], [-8.988, -5.904, 12.648], [-3.268, -4.509, 12.745], [-7.302, -1.25, 13.017], [-6.147, -7.343, 13.313], [-6.388, -4.232, 13.476], [-9.164, -9.641, 13.503], [-6.176, -10.62, 13.244], [-8.206, -7.598, 14.318], [-5.051, -1.316, 14.145], [-11.144, -10.399, 14.564], [-2.041, -5.393, 14.833], [-5.3, -8.746, 14.979], [-2.654, -8.038, 15.042], [-3.822, -3.264, 14.998], [-0.882, -2.44, 15.459], [-4.812, -6.119, 15.89], [-8.155, -10.024, 16.214], [-5.775, -3.469, 16.37], [-7.845, -5.121, 16.627], [-5.226, -10.833, 16.805], [-3.477, -1.554, 16.609], [-9.408, -7.089, 16.957], [-3.568, -8.982, 17.015], [-6.599, -7.886, 17.939], [-2.773, -4.275, 17.734], [-6.465, -0.758, 17.498], [-9.576, -9.003, 18.851], [-5.736, -5.142, 18.747], [-1.569, -1.504, 18.541], [-7.443, -10.856, 18.872], [-3.621, -6.983, 18.75], [-7.699, -3.403, 18.471], [-8.584, -6.063, 19.79], [-4.668, -2.511, 19.576], [-4.673, -9.771, 19.82], [-9.646, -10.765, 20.573], [-5.619, -6.904, 20.775], [-1.655, -3.254, 20.63], [-7.721, -8.819, 20.786], [-3.669, -5.185, 20.671], [-7.556, -1.464, 20.62], [-10.597, -7.866, 21.776], [-6.545, -4.159, 21.605], [-2.762, -0.567, 21.538], [-5.678, -8.857, 22.853], [-1.766, -4.981, 22.575], [-5.58, -1.441, 22.574], [-3.723, -10.673, 22.617], [-7.427, -7.108, 22.638], [-3.601, -3.28, 22.756], [-4.593, -5.913, 23.703], [-8.416, -2.326, 23.512], [-8.748, -9.784, 23.65]]}}], "notes_on_the_results": {"notes": ["in all of its cells the two crystals have mixed, so the interface isn't abrupt: the barrier there is that of the mixed layer found, and not of the contact's own crystal and face, and the interface energy includes the heat of that reaction, as far as this thin cell and short search let it go", "the search could add or remove atoms at the chemical potentials given, as if from a reservoir, and the interface energy includes what that gained; had the two crystals been their only source, with pure elements left over, the same cells would give −1.30 J/m², or less if those elements reacted in turn", "the learned potential has this contact's own cell up to 5% from r²SCAN's, so its choice of cells, and the strain energy that the interface energy rests on, are less sure"]}, "run_times": ["structure search with the learned potential PET-MAD, 3 runs (83 to 174 atoms): 458 to 1,022 s each on 16 vCPUs (AMD EPYC).", "r²SCAN relaxation in our DFT code, 2 runs (83 to 174 atoms): 172 to 1,319 s each on 16 vCPUs (AMD EPYC).", "r²SCAN single point in our DFT code (83 atoms): 656 s on 16 vCPUs (Intel Xeon).", "r²SCAN single point in our DFT code (174 atoms): 217 s on 16 vCPUs (AMD EPYC)."]}